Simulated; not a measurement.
{"formula": "Ba3Ge2Sb2", "space_group": "Immm", "property": "Bader charges", "method": {"name": "r²SCAN+rVV10, with Bader's analysis of the density", "program": "our DFT code", "known_error": "In our tests on over 100 crystals, our DFT code's and VASP's mean charges of an element differed by 0.01 e in the median, and by about 0.3 e at most, in perchlorates, where our DFT code's match a calculation with all the electrons."}, "notes": ["Sites are numbered by element in the order of the structure's list, and are given only where an element's atoms differ by 0.05 e or more.", "A Bader charge is not an oxidation state: in a salt it's usually smaller, and in an alloy it also counts how the atoms share the space.", "Our own script averages the atoms' charges, and gives any maximum of the density on a bond between two like atoms of a non-metal or metalloid to those atoms.", "Electrons between the atoms, as in an electride, count as an atom's unless the density has a maximum there.", "The values leave out spin–orbit coupling."], "structure": {"cell": {"a": 4.952, "b": 4.984, "c": 19.835}, "sites": [["Ba", "2a", 0, 0, 0], ["Ba", "4j", 0.5, 0, 0.1793], ["Ge", "4i", 0, 0, 0.4339], ["Sb", "4j", 0.5, 0, 0.3614]], "relaxed_in": "r²SCAN+rVV10", "starting_structure": "a calculated one from the Alexandria database"}, "values": {"mean_charges_e": {"Ba": 1.24, "Ge": -0.65, "Sb": -1.21}, "charges_of_unlike_sites_e": {"Ba1": 1.3, "Ba2": 1.2}, "mean_basin_volumes_Å3": {"Ba": 30.9, "Ge": 30.1, "Sb": 46.0}}, "ground_state": {"method": "r²SCAN+rVV10", "program": "our DFT code", "energy_above_hull_meV_per_atom": 137, "magnetic_order": "none"}, "run_times": {"this_property": ["Our DFT code, r²SCAN+rVV10 single point with Bader charges (7 atoms, 392 k-points): 43 s on 4 vCPUs (Intel Xeon)."]}}